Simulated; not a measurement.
{"formula": "Rb2Na2PuSe4", "space_group": "C2/m", "property": "relaxed structure and formation energy", "method": {"name": "r²SCAN+rVV10", "program": "dft", "known_error": "On compounds of Pa to Cm in our tests, with or without rVV10, it missed over 50 measured formation enthalpies by 0.07 to 0.08 eV per atom and 147 volumes by 2.2% on average."}, "notes": ["A learned potential took the relaxation's first steps, and DFT finished it. No distortion of lower symmetry was looked for, except any that an order of spins or orbitals brings, so the crystal may be unstable against one.", "The values with spin–orbit coupling rest on a further run, with no atom moved and the spins started along c. All the others leave it out. With Pa to Cm we haven't tested the coupling's effect on the formation energy against measurement, and it can differ much between functionals and between programs.", "The hull is built from a list of measured and predicted phases of these elements, in the same method. Most of those were relaxed by a learned potential and then loosely by DFT, which in a few left the potential's cell as it was.", "In our tests the cohesive energies of Th to Cm missed by up to 1 eV per atom.", "The density takes Pu's mass number as 244.", "A label such as Se1 counts that element's sites, in the structure's order.", "The formation energy is relative to bcc Rb, bcc Na, distorted δ-Pu (not its usual form, antiferromagnetic in r²SCAN+rVV10, unlike the real metal) and trigonal Se.", "Our list of phases has no other structure of this formula, so none was compared.", "A partly filled 5f shell has several states in r²SCAN, and a calculation can end in one that is up to 0.1 eV per atom above the lowest, with another gap and another ranking of the magnetic orders.", "The moments on plutonium are the spins alone, without the orbital moment, which opposes the spin and is usually as large or larger. The real moments on plutonium, and their order, may be quite different, or they may vanish. With five 5f electrons plutonium's real moment is about 1 μB at most, and with six it is zero, so a larger spin here doesn't mean a larger real moment.", "Plutonium has no stable isotope, so this crystal is radioactive.", "With spin–orbit coupling a gap in r²SCAN+rVV10 is usually too narrow, so it needn't be nearer the real one than the gap without.", "r²SCAN+rVV10 can choose the wrong magnetic order, or give one to a crystal that really has none."], "values": {"formation_energy_eV_per_atom": -1.425, "energy_above_hull_meV_per_atom": 53, "cohesive_energy_eV_per_atom": 3.47, "band_gap_eV": 0.75, "gap_is_direct": false, "least_direct_gap_eV": 0.83, "density_g_per_cm3": 4.79, "volume_Å3_per_atom": 29.95, "magnetic_order": "antiferromagnetic", "kind_of_order_is_decided_in_this_method": true, "net_moment_μB_per_formula_unit": 0.0, "formation_energy_with_spin_orbit_eV_per_atom": -1.431, "band_gap_with_spin_orbit_eV": 0.64, "dimensions_of_bonding": 3, "is_polar": false, "nearest_neighbours_Å": {"Na–Se": 2.73, "Pu–Se": 2.86, "Rb–Se": 3.42}, "neighbours": {"Rb": "7 Se at 3.42 to 3.86 Å and 3 Na (2 at 3.86 and 1 at 3.87 Å)", "Na": "4 Se (1 at 2.73, 2 at 2.75 and 1 at 2.88 Å) [NaSe₄ tetrahedron, angles 100 to 121°]", "Pu": "6 Se (2 at 2.86 and 4 at 2.91 Å) [PuSe₆ octahedron, angles 81 to 99°]", "Se1": "3 Na (2 at 2.75 and 1 at 2.88 Å), 1 Pu at 2.86 Å and 3 Rb (1 at 3.42 and 2 at 3.63 Å)", "Se2": "1 Na at 2.73 Å, 2 Pu at 2.91 Å and 4 Rb (2 at 3.55 and 2 at 3.86 Å)"}, "shortest_distances_of_other_pairs_Å": {"Na–Na": 3.1, "Na–Pu": 3.73}, "lowest_mixture_of_other_formulas": [{"formula": "Na2PuSe3", "space_group": "C2/m", "share_of_atoms": 0.333, "formation_energy_eV_per_atom": -1.537, "structure_is_from": "Alexandria"}, {"formula": "RbNaSe", "space_group": "P4/nmm", "share_of_atoms": 0.333, "formation_energy_eV_per_atom": -1.309, "structure_is_by_analogy": true}, {"formula": "RbPuSe2", "space_group": "R-3m", "share_of_atoms": 0.222, "formation_energy_eV_per_atom": -1.82, "structure_is_by_analogy": true}, {"formula": "Rb2Se2", "space_group": "Pbam", "share_of_atoms": 0.111, "formation_energy_eV_per_atom": -1.117, "structure_is_by_analogy": true}], "energy_above_that_mixture_meV_per_atom": 53}, "structure": {"cell": {"a": 16.263, "b": 4.414, "c": 8.059, "beta": 111.28}, "sites": [["Rb", "4i", 0.1359, 0, 0.5585], ["Na", "4i", 0.3203, 0, 0.0253], ["Pu", "2a", 0, 0, 0], ["Se", "4i", 0.1872, 0, 0.1829], ["Se", "4i", 0.4956, 0, 0.2324]], "relaxed_in": "r²SCAN+rVV10", "before_relaxation": {"source": "a calculated one from the Alexandria database", "space_group": "C2/m", "cell": {"a": 16.496, "b": 4.49, "c": 8.292, "beta": 112.07}, "sites": [["Rb", "4i", 0.1389, 0, 0.5524], ["Na", "4i", 0.3213, 0, 0.0238], ["Pu", "2a", 0, 0, 0], ["Se", "4i", 0.1882, 0, 0.1812], ["Se", "4i", 0.4992, 0, 0.225]]}}, "notes_on_the_results": {"notes": ["Through its 4 Se, Na shares edges with 2 Na and 2 Pu, and corners with 2 Na (Na–Se–Na 107°) and 1 Pu. Through its 6 Se, Pu shares edges with 4 Na and 2 Pu, and corners with 2 Na. That count leaves out Rb.", "Its gap is called direct or indirect in the zone of the magnetic cell, which is twice as large as the crystal's primitive cell and folds its bands. r²SCAN puts the filled 5f levels of plutonium too high and the empty ones too low, so the real gap may be much wider than r²SCAN's."]}, "run_times": {"relaxation_and_ground_state": ["The learned potential PET-OMat, first guess at the structure, which DFT may not use (9 atoms): 7 s on 4 vCPUs (Intel Xeon).", "r²SCAN+rVV10 single point (9 atoms, 36 k-points, spin-polarised): 90 s on 4 vCPUs (Intel Xeon).", "r²SCAN+rVV10 single point, 10 runs (spin-polarised): from 27 s (9 atoms, 80 k-points, light settings) to 5.8 min (18 atoms, 40 k-points, light settings) on 16 vCPUs (Intel Xeon), summing to 18 min.", "r²SCAN+rVV10 relaxation, 2 runs (spin-polarised): 3.7 min (9 atoms, 80 k-points, 8 steps) and 5.3 min (18 atoms, 48 k-points, 5 steps) on 16 vCPUs (Intel Xeon).", "r²SCAN+rVV10 single point with band energies, 3 runs (18 atoms, spin-polarised): from 1.9 min (3×3×3 k-mesh, bands at 14 k-points) to 4.8 min (80 k-points, bands at 143 k-points) on 16 vCPUs (Intel Xeon), summing to 9.8 min.", "r²SCAN+rVV10+SOC single point with band energies, 2 runs (18 atoms, 3×3×3 k-mesh): 28 min (bands at 14 k-points) and 69 min (with a search for the band edges over many further k-points) on 16 vCPUs (Intel Xeon).", "Together these used 36 vCPU-hours."]}}